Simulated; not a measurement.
{"formula": "ErPt2", "space_group": "Fd-3m", "property": "relaxed structure and ground state", "method": {"name": "r²SCAN+D3", "program": "our DFT code", "in_general": "The crystal is relaxed with density functional theory in our DFT code, a plane-wave PAW code, using r²SCAN+D3, with spin. That is r²SCAN, a meta-GGA functional, with the D3(BJ) correction for dispersion forces. DFT starts from a learned potential's guess (PET-MAD or PET-OMat) where that lies near the starting structure, and from the starting structure too where the guess goes far. A few collinear magnetic orders are tried wherever a moment survives, and the relaxation keeps the starting symmetry unless such an order lowers it. All this is at 0 K, for perfectly ordered crystals, without zero-point energy, spin–orbit coupling or a Hubbard U. D3 adds an attraction between pairs of atoms, whose strength goes by their elements and their numbers of neighbours. It is used with Becke–Johnson damping and without its three-body term. D4 has one, but its pair terms differ too, since they depend on charges and have other fitted numbers. In the binding between layers, chains or molecules, that difference outweighed the triples in about half of 38 crystals that we compared. For some elements the pairs' strength can change abruptly with the number of neighbours, which put steps of up to 75 meV per atom in the energies of their measured crystals as we scaled the cells. Such steps turned up with Cr, Mn, Fe, Co, Ni, Ge, Mo, Tc, Ru, Pd, In, Sn, W, Re, Tl and Pb, though seldom with some of them.", "caveats": ["Holding 4f in the core leaves false steps in formation energy. Beyond La's own error against measurement, our sesquioxides in plain r²SCAN are bound too weakly by 0.4 eV for each Pr, 0.25 for Nd and 0.1 for Sm, and too strongly by up to 0.1 for Tb to Er and 0.2 for Tm.", "The steps are smaller in alloys. The energy above competing phases mostly cancels these steps. A frozen 4f shell overstates the lanthanides' contraction. In our r²SCAN tests against measured cells, insulators' volumes were typically 2% too large with Pr or Nd and 1 to 2% too small with Dy to Tm, against 0.5% too large with Y, La or Lu.", "Our PAW files hold the 4f electrons of Er in the core, as those of a trivalent ion, so its 4f moments and levels are left out unless a method treats that shell by name."]}, "notes": ["Er is calculated as trivalent, with its 4f electrons held in the core, so their moment and levels are left out. Its PAW file is pslibrary's, regenerated by Quantum ESPRESSO 7.5's atomic code with an added f projector that was set by agreement with VASP.", "Holding 4f in the core leaves false steps in formation energy. Beyond La's own error against measurement, our sesquioxides in plain r²SCAN are bound too weakly by 0.4 eV for each Pr, 0.25 for Nd and 0.1 for Sm, and too strongly by up to 0.1 for Tb to Er and 0.2 for Tm. Gd's and Lu's, with 4f in the valence, are 0.15 and 0.2 too weak on that scale. The steps are smaller in alloys. The energy above competing phases mostly cancels these steps. A frozen 4f shell overstates the lanthanides' contraction. In our r²SCAN tests against measured cells, insulators' volumes were typically 2% too large with Pr or Nd and 1 to 2% too small with Dy to Tm, against 0.5% too large with Y, La or Lu."], "structure": {"origin_choice": 2, "cell": {"a": 7.564}, "sites": [["Er", "8a", 0.125, 0.125, 0.125], ["Pt", "16d", 0.5, 0.5, 0.5]], "relaxed_in": "r²SCAN+D3", "starting_structure": "a measured one from the Crystallography Open Database", "before_relaxation": {"space_group": "Fd-3m", "origin_choice": 2, "cell": {"a": 7.575}, "sites": [["Er", "8a", 0.125, 0.125, 0.125], ["Pt", "16d", 0.5, 0.5, 0.5]]}}, "values": {"volume_Å3_per_atom": 18.03, "density_g_per_cm3": 17.11, "formation_energy_eV_per_atom": -1.199, "band_gap_eV": 0.0, "magnetic_order_without_4f_moments": "none"}, "measured": ["Measured at an unlisted temperature: a = 7.575 Å (Transactions of the Metallurgical Society of AIME 236, 1509, 1966; COD 1524291). The relaxed volume is 0.4% smaller."], "notes_on_the_results": {"notes": ["Relaxed ErPt₂: space group Fd-3m, 6 atoms in the primitive cell, 18.03 Å³ per atom, 17.11 g/cm³", "Neighbours: Er has 12 Pt at 3.14 Å and 4 Er at 3.28 Å. Pt has 6 Pt at 2.67 Å and 6 Er at 3.14 Å [icosahedron].", "Formation energy: −1.199 eV per atom, from hcp Er (space group P6_3/mmc, with weak ferromagnetic 5d moments in r²SCAN+D3) and fcc Pt (space group Fm-3m).", "Magnetism: no moments. No lower state came from starting with parallel or opposed spins. Er's 4f moment is left out, since its 4f electrons are held in the core.", "Band gap (r²SCAN+D3): none, so it is a metal. The density of states at the Fermi level, averaged over about 0.1 eV, is 0.51 per eV per atom."]}, "run_times": {"this_calculation": ["Our DFT code, r²SCAN+D3 single point, 11 runs: from 4 s (6 atoms, 7×7×7 k-mesh, light settings) to 20 s (12 atoms, 256 k-points, spin-polarised, light settings) on 4 vCPUs (Intel Xeon), summing to 89 s.", "Our DFT code, r²SCAN+D3 single point (12 atoms, 216 k-points, spin-polarised, light settings): 11 s on 16 vCPUs (AMD EPYC).", "Our DFT code, r²SCAN+D3 relaxation (6 atoms, 7×7×7 k-mesh, 5 steps): 8 s on 4 vCPUs (Intel Xeon).", "Our DFT code, r²SCAN+D3 single point with band energies (6 atoms, 432 k-points, bands at 72 k-points): 8 s on 4 vCPUs (Intel Xeon).", "s-dftd3, D3 dispersion energies at several volumes (6 atoms): 1 s on 4 vCPUs (AMD EPYC).", "Together these used 10 vCPU-minutes."]}}